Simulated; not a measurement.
{"material": "amorphous Al₅₄Si₂₈Ti₁₈ oxide", "family": "silicate glasses and oxynitrides", "design": {"base": "Al", "second": "Si", "second_percent": 28, "third": "Ti", "third_percent": 18, "fourth": null, "fourth_percent": 0, "nitrogen": 0}, "nominal_atomic_percent": {"Al": 19.78, "O": 63.37, "Si": 10.26, "Ti": 6.59}, "method": "The learned potential PET-MAD-S 1.6 cooled 6 melts of about 101 atoms (starting temperature 3400 to 4000 K) at 75 to 89 K/ps, with its pressure corrected to DFT's, to 45% of their starting temperature, and then to 300 K in a few ps. r²SCAN+rVV10 then relaxed each glass's atoms and volume at 0 K. Springs kept the hot anions from pairing. So fast a quench leaves more disorder than a real glass has, and the composition may really crystallise or unmix. VASP then calculated the cells in r²SCAN+rVV10 at one k-point, without spin. A cell counts as relaxed if no force is over 0.15 eV/Å. A learned potential proposes how the ions follow a strain or a field, and directions in which it slides are pinned. That can leave one cell's modulus a fifth too high. The moduli are Voigt's averages, an upper bound. Neighbours are counted within 1.32 times the cation's usual distance to its three nearest anions, and their means are over the cations. The mean bond length averages each kind of bond's median. The formation energy is from the elements' crystals and molecules, whose runs had their own cutoff and k-meshes, with no correction. The electrons' responses are plain r²SCAN's. The spectrum is of independent electrons on a finer mesh, with the empty bands raised by HSE06's shift. Tauc's line is fitted where α is 30,000 to 200,000 per cm, and no gap is given where it ends well below the cells' lowest transitions. The index is at 633 nm, from ε∞ in a finite field, with that spectrum's dispersion.", "check_against_measurements": {"summary": "Against measurements on dense films and bulk glasses of oxides and oxynitrides, this method's mean error, and its root-mean-square error in a change, were: density 1% low and 5% (45 cases); Young's modulus 18% low and 21% (29 cases); index 1% high and 3% (34 cases); dielectric constant κ 3% low and 37% (76 cases); Tauc gap 13% low and 23% (31 cases, and 1 with no value). Over amorphous materials of all sorts, they were 1% high and 2% for 50 bond lengths, and 1% high and 13% for 53 coordination numbers. No formation energy or thermal conductivity was compared.", "properties": {"density": {"bar": "met", "least_change_taken_as_resolved": "12%"}, "Young's modulus": {"bar": "missed, with an error in a change of 21% (23% among films), against a bar of 11% and 64% for predicting no change", "least_change_taken_as_resolved": "26%"}, "refractive index": {"bar": "missed, with an error in a change of 4.1% among films, against a bar of 3.5% and 19% for predicting no change", "least_change_taken_as_resolved": "7%"}, "dielectric constant κ": {"bar": "missed, with an error in a change of 37% (45% among films), against a bar of 15% and 90% for predicting no change", "least_change_taken_as_resolved": "57%"}, "Tauc gap": {"bar": "missed, with an error in a change of 23%, against a bar of 9% and 39% for predicting no change", "least_change_taken_as_resolved": "26%"}, "mean bond length": {"bar": "missed, with an error in a change of 2.7% among films, against a bar of 2% and 22% for predicting no change", "least_change_taken_as_resolved": "4%"}, "mean coordination number": {"bar": "missed, with an error in a change of 13% (15% among films), against a bar of 10% and 69% for predicting no change", "least_change_taken_as_resolved": "17%"}}}, "density_g_per_cm3": {"mean": 3.028, "standard_error": 0.049, "cells": 6}, "youngs_modulus_gpa": {"mean": 113.593, "standard_error": 7.598, "cells": 5}, "refractive_index": {"mean": 1.73, "standard_error": 0.007, "cells": 4}, "static_dielectric_constant": {"mean": 8.745, "standard_error": 0.727, "cells": 4}, "tauc_gap_ev": {"mean": 4.715, "standard_error": 0.136, "cells": 4}, "mean_coordination": {"mean": 4.459, "standard_error": 0.044, "cells": 6}, "mean_bond_length_angstrom": {"mean": 1.781, "standard_error": 0.006, "cells": 6}, "formation_energy_ev_per_atom": {"mean": -3.129, "standard_error": 0.006, "cells": 6}, "reuss_lower_bound_on_youngs_modulus_gpa": 103.191, "neighbours": {"Al": {"O": {"number": 4.45, "median_distance_angstrom": 1.801}}, "O": {"Al": {"number": 1.391, "median_distance_angstrom": 1.801}, "Si": {"number": 0.656, "median_distance_angstrom": 1.631}, "Ti": {"number": 0.531, "median_distance_angstrom": 1.915}}, "Si": {"O": {"number": 4.065, "median_distance_angstrom": 1.631}}, "Ti": {"O": {"number": 5.1, "median_distance_angstrom": 1.915}}}, "spectrum": {"note": "Near and below the gap it includes the defect states that so fast a quench leaves.", "photon_energy_ev": [3.7, 4.2, 4.7, 5.2, 5.7, 6.2, 6.7, 7.2, 7.7], "epsilon_2": [0.0, 0.003, 0.09, 0.243, 0.869, 1.357, 1.493, 1.573, 1.576]}, "notes_on_the_results": {"remarks": ["Cell 2 gave no elastic constants. They came out unstable, which this method's noise can cause.", "HSE06's highest filled and lowest empty levels at Γ, which may be a defect's, lie 4.67, 4.69, 4.50, 4.14 eV apart in the cells. It puts the six levels on each side of the gap 1.33 eV further apart, on average, than r²SCAN does.", "Tauc's line is fitted to the cells' mean r²SCAN spectrum of independent electrons, raised by that much, where α is 30,000 to 200,000 cm⁻¹. α first reaches 10,000 cm⁻¹ at 4.60 eV and 100,000 cm⁻¹ at 5.65 eV.", "The cells' own indices are 1.742, 1.725, 1.743, 1.712, and those cells' mean density is 2.978 g/cm³."]}, "run_times": ["melt and quench on the learned potential PET-MAD-S 1.6 (with VASP's single points, to correct its pressure), 6 runs (101 atoms): 6,722 to 8,870 s each on 4 vCPUs (AMD EPYC).", "r²SCAN+rVV10 relaxation in VASP, 6 runs (101 atoms): 322 to 899 s each on 16 vCPUs (AMD EPYC, Intel Xeon).", "r²SCAN response to a field in VASP, 4 runs (101 atoms): 637 to 1,458 s each on 16 vCPUs (AMD EPYC, Intel Xeon).", "r²SCAN+rVV10 force constants in VASP, 4 runs (101 atoms): 481 to 877 s each on 16 vCPUs (AMD EPYC, Intel Xeon).", "r²SCAN+rVV10 elastic constants in VASP, 5 runs (101 atoms): 694 to 1,197 s each on 16 vCPUs (AMD EPYC, Intel Xeon).", "HSE06 levels in VASP, 4 runs (101 atoms): 113 to 153 s each on 16 vCPUs (AMD EPYC, Intel Xeon).", "r²SCAN optical spectrum in VASP, 4 runs (101 atoms): 529 to 898 s each on 16 vCPUs (AMD EPYC).", "r²SCAN+rVV10 elastic constants in VASP, with no result: 1,127 s on 16 vCPUs (AMD EPYC)."]}